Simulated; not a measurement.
{"formula": "CsZn2InCl8", "space_group": "R-3", "property": "relaxed structure and formation energy", "method": {"name": "r²SCAN+rVV10", "program": "dft"}, "notes": ["The hull is built from a list of measured and predicted phases of these elements, in the same method. Most of those were relaxed by a learned potential and then loosely by DFT, which in a few left the potential's cell as it was.", "A label such as Cl1 counts that element's sites, in the structure's order.", "The formation energy is relative to bcc Cs, hcp Zn, fcc In and Cl₂ molecules.", "Our list of phases has no other structure of this formula, so none was compared.", "The gap of a halide in r²SCAN+rVV10 is typically 25 to 35% too narrow, by our tests."], "caution": "Some of these results are doubtful; see the notes after them.", "structure": {"cell": {"a": 6.28, "c": 27.407}, "sites": [["Cs", "3a", 0, 0, 0], ["Zn", "6c", 0, 0, 0.2475], ["In", "3b", 0, 0, 0.5], ["Cl", "6c", 0, 0, 0.3273], ["Cl", "18f", -0.0026, 0.3449, 0.2199]], "relaxed_in": "r²SCAN+rVV10", "before_relaxation": {"source": "a calculated one from the Alexandria database", "space_group": "R-3", "cell": {"a": 6.403, "c": 31.038}, "sites": [["Cs", "3a", 0, 0, 0], ["Zn", "6c", 0, 0, 0.2389], ["In", "3b", 0, 0, 0.5], ["Cl", "6c", 0, 0, 0.3105], ["Cl", "18f", 0.0049, 0.3472, 0.2152]]}}, "values": {"formation_energy_eV_per_atom": -1.602, "energy_above_hull_meV_per_atom": 28, "cohesive_energy_eV_per_atom": 3.04, "band_gap_eV": 3.11, "gap_is_direct": false, "least_direct_gap_eV": 3.15, "density_g_per_cm3": 3.52, "volume_Å3_per_atom": 26.0, "magnetic_order": "none", "dimensions_of_bonding": 3, "is_polar": false, "nearest_neighbours_Å": {"Zn–Cl": 2.19, "In–Cl": 2.53, "Cs–Cl": 3.63}, "neighbours": {"Cs": "12 Cl (6 at 3.63 and 6 at 3.72 Å) [CsCl₁₂ cuboctahedron]", "Zn": "4 Cl (1 at 2.19 and 3 at 2.30 Å) [ZnCl₄ tetrahedron]", "In": "6 Cl at 2.53 Å [InCl₆ octahedron]", "Cl1": "1 Zn at 2.19 Å and 3 Cs at 3.63 Å", "Cl2": "1 Zn at 2.30 Å, 1 In at 2.53 Å (Zn–Cl–In 123°) and 1 Cs at 3.72 Å"}, "lowest_mixture_of_other_formulas": [{"formula": "ZnCl2", "space_group": "P4_2/nmc", "share_of_atoms": 0.5, "formation_energy_eV_per_atom": -1.424, "structure_is_from": "the Materials Project"}, {"formula": "Cs3In2Cl9", "space_group": "R-3c", "share_of_atoms": 0.389, "formation_energy_eV_per_atom": -1.942, "structure_is_from": "the Materials Project"}, {"formula": "InCl3", "space_group": "C2/m", "share_of_atoms": 0.111, "formation_energy_eV_per_atom": -1.461, "structure_is_by_analogy": true}], "energy_above_that_mixture_meV_per_atom": 28}, "notes_on_the_results": {"notes": ["DFT reaches this structure both by itself and after a learned potential has taken the relaxation's first steps. No distortion of lower symmetry was looked for, except any that an order of spins or orbitals brings, so the crystal may be unstable against one.", "The crystal's relaxation moved far from the starting structure.", "Through its 4 Cl, Zn shares corners with 3 In. Through its 6 Cl, In shares corners with 6 Zn. That count leaves out Cs.", "No moments survive from a start with parallel spins.", "The band gap is indirect, from a point near k = (0.63, −0.32, 0.86) to Γ. The least direct gap lies at Γ. Here k is in the reciprocal axes of the conventional cell."], "on_the_method": {"known_error": "On compounds with a large volume per atom in our tests, it missed measured formation enthalpies by 0.06 eV per atom and volumes by 1.7% on average. Its competing phases and elements may have used any of our builds. Put on one zero, their energies agreed within 0.13 meV per atom in nine of ten, but about one magnetic run in fifty ended in another state."}}, "run_times": {"relaxation_and_ground_state": ["The learned potential PET-MAD, first guess at the structure, which DFT may not use (12 atoms): 12 s on 4 vCPUs (AMD EPYC).", "r²SCAN+rVV10 single point, 2 runs (12 atoms, 32 k-points, spin-polarised): 17 to 19 s each on 4 vCPUs (Intel Xeon).", "r²SCAN+rVV10 single point (12 atoms, 196 k-points): 4 s on 16 vCPUs (AMD EPYC).", "r²SCAN+rVV10 relaxation, 2 runs (12 atoms, 7 steps): 5 s (32 k-points) and 15 s (25 k-points) on 16 vCPUs.", "r²SCAN+rVV10 relaxation (12 atoms, 25 k-points, 2 steps): 12 s on 4 vCPUs (Intel Xeon).", "r²SCAN+rVV10 single point with band energies (12 atoms, 32 k-points, bands at 51 k-points): 4 s on 16 vCPUs (AMD EPYC).", "r²SCAN+rVV10 single point with band energies, 2 runs (12 atoms, 32 k-points): 11 s (bands at 15 k-points) and 17 s (bands at 21 k-points) on 4 vCPUs (Intel Xeon).", "Together these used 13 vCPU-minutes."]}}